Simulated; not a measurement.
{"formula": "Ra2CuTeO6", "space_group": "C2/m", "property": "orbital make-up of the electronic states", "method": {"name": "r²SCAN+U (U = 3 eV on Cu), with Löwdin's projections of the states", "program": "our DFT code", "known_error": "In our tests on eleven compounds of Cr to Ni, VASP's U, which acts on other orbitals than our DFT code's, gave the d states 1 to 9 points more of the valence edge, in one made the lowest empty state another band's, and moved the d states' centre up by up to 0.4 eV and the anion's p down by up to 0.6 in the five where those were compared, while another choice of orbitals often changes a share by 10 to 60% of itself."}, "notes": ["Our DFT code projects the states on free atoms' orbitals, made orthogonal by Löwdin's method, and our own script averages over energy, so counts and shares are approximate.", "A shell's centre is the mean energy of the middle 80% of its filled states, over all its element's atoms, and its marks are the means around their 10% and 90% points. Its count includes its share of the bonds, so a formally empty shell has one too.", "What a shell has below the lowest energy that is counted, as in the 2s bands of N, O and F, is left out, so its count can be short.", "Energies are from the valence-band top, and states are counted down to −12 eV, or −17 for Te 5s. A shell may have gaps between its marks, so its centre is a mean and needn't be a level. Weight in a distant band can pull a mark far out, and the centre too.", "The U lowers the filled states of the shell that it acts on and raises the empty ones, so these figures depend on its size.", "The shares of the highest filled and the lowest empty state are means over any states that are degenerate with them. Those within 0.3 eV can differ, since a flatter band nearby can outweigh that state.", "The rest of the states lies in shells that aren't named, such as most elements' outer s, or in no orbital, as between the atoms. Most metals' empty p shells aren't projected on, so their neighbours' counts and shares take in part of that weight.", "The empty d shell of Ra is projected on for the shares, and not for the counts.", "The d shell of Ra is wide enough to take in part of the neighbours' states, so its weight in the filled states can be too high.", "These states are calculated without spin–orbit coupling, which would split Te 5p.", "The remaining notes are on the crystal's structure and ground state.", "Nearly all the compounds of Ra from which the hull is built are copies of like elements' compounds, so a missing competing phase is likelier than usual.", "In our tests on ten oxides and oxychlorides of divalent Cu, the gap in r²SCAN with a U missed measured ones by 0.4 eV on average, and was from 1.0 too narrow to 0.4 too wide.", "r²SCAN+U can choose the wrong magnetic order, or give one to a crystal that really has none."], "caution": "The crystal's structure or ground state is in some doubt; see the notes after the results.", "values": {"filled_shells": {"Cu 3d": {"electrons_per_atom": 9.2, "centre_eV": -3.36, "lower_mark_eV": -5.1, "upper_mark_eV": -1.2}, "Te 5s": {"electrons_per_atom": 0.7, "centre_eV": -9.19, "lower_mark_eV": -9.8, "upper_mark_eV": -7.4}, "Te 5p": {"electrons_per_atom": 1.2, "centre_eV": -5.1, "lower_mark_eV": -6.3, "upper_mark_eV": -3.1}, "O 2p": {"electrons_per_atom": 5.2, "centre_eV": -2.04, "lower_mark_eV": -5.7, "upper_mark_eV": -0.4}}, "shares_within_0.3_eV_of_the_valence_band_top_percent": {"O 2p": 87, "Cu 3d": 9, "Ra 6d": 1, "the rest": 2}, "shares_within_0.3_eV_of_the_conduction_band_bottom_percent": {"Cu 3d": 62, "O 2p": 29, "Te 5s": 2, "Ra 6d": 1, "Te 5p": 1, "the rest": 5}, "shares_of_the_highest_filled_state_percent": {"O 2p": 82, "Cu 3d": 15, "Ra 6d": 1, "the rest": 3}, "shares_of_the_lowest_empty_state_percent": {"Cu 3d": 61, "O 2p": 27, "Te 5s": 2, "Ra 6d": 2, "Te 5p": 1, "the rest": 6}}, "structure": {"cell": {"a": 10.477, "b": 5.824, "c": 10.251, "beta": 107.71}, "sites": [["Ra", "4i", 0.1301, 0, 0.3738], ["Ra", "4i", 0.282, 0, 0.8549], ["Cu", "4i", 0.4126, 0, 0.2177], ["Te", "2a", 0, 0, 0], ["Te", "2d", 0, 0.5, 0.5], ["O", "4i", 0.1837, 0, 0.1123], ["O", "4i", 0.3668, 0, 0.594], ["O", "8j", 0.0411, 0.2387, 0.8848], ["O", "8j", 0.101, 0.2768, 0.633]], "relaxed_in": "r²SCAN+U (U = 3 eV on Cu)", "starting_structure": "a guess, made by putting other elements into another crystal's structure, with its cell estimated from like compounds, by learned potentials and a fit to DFT's volumes"}, "ground_state": {"method": "r²SCAN+U", "program": "our DFT code", "energy_above_hull_meV_per_atom": 0, "magnetic_order": "antiferromagnetic"}, "notes_on_the_results": {"notes": ["The remaining notes are on the crystal's structure and ground state.", "The crystal's relaxation began in space group P-1 with 20 atoms in the primitive cell, and ended within 0.03 Å of the higher symmetry of space group C2/m.", "The electrons with a U may settle in several states, and this is the lowest that a search found in this cell."]}, "run_times": {"this_property": ["Our DFT code, r²SCAN+U single point with density of states, 2 runs (40 atoms, 45 k-points, 360-point k-mesh for the density of states, spin-polarised): 8.3 to 8.9 min each on 16 vCPUs (Intel Xeon).", "Of these, the runs added for the analysis of the shells (methods run: r²SCAN+U) used 2.4 vCPU-hours.", "Of these, the runs added for the analysis of the band edges (methods run: r²SCAN+U) used 2.2 vCPU-hours.", "A calculation may also rest on runs that weren't added for it."]}}